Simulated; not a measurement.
{"formula": "Li5ReO6", "space_group": "C2/m", "property": "a calculation that gave no result", "of": {"calculation": "the study of a defect in DD-RSH-CAM", "settings": {"put": "Mo", "on": "Re"}}, "method": {"name": "the study of a defect in DD-RSH-CAM, for the crystal as relaxed in r²SCAN", "program": "VASP 6.6.1"}, "notes": ["The remaining notes are on the crystal's structure and ground state.", "The gap in r²SCAN is typically 20 to 30% too narrow, by our tests."], "structure": {"cell": {"a": 5.029, "b": 8.676, "c": 4.997, "beta": 110.03}, "sites": [["Li", "2a", 0, 0, 0], ["Li", "4g", 0, 0.3233, 0], ["Li", "4h", 0, 0.1663, 0.5], ["Re", "2d", 0, 0.5, 0.5], ["O", "4i", 0.2717, 0, 0.7266], ["O", "8j", 0.2304, 0.3468, 0.734]], "relaxed_in": "r²SCAN", "starting_structure": "a measured one from the Crystallography Open Database"}, "ground_state": {"method": "r²SCAN", "program": "our DFT code", "energy_above_hull_meV_per_atom": 0, "magnetic_order": "none"}, "notes_on_the_results": {"notes": ["Not enough of the hybrid's runs finished soundly to give an energy."]}, "run_times": {"this_calculation": ["Our DFT code, r²SCAN DFPT permittivity and Born charges with their ground state (12 atoms, 135 k-points, further k-points of its own for the field's response): 10 s on 16 vCPUs (AMD EPYC).", "Our DFT code, RPA@r²SCAN dielectric matrix at one q-point with its ground state (12 atoms, 5 k-points, 919 empty bands, 150 eV screening cutoff): 9 s on 16 vCPUs (Intel Xeon).", "Our DFT code, DD-RSH-CAM single point (12 atoms, 100 k-points): 45 s on 16 vCPUs (Intel Xeon).", "Our DFT code, DD-RSH-CAM's screened stand-in single point with band energies (12 atoms, 100 k-points, bands at 6 k-points): 88 s on 16 vCPUs (Intel Xeon).", "Our DFT code, r²SCAN single point (12 atoms, 100 k-points): 5 s on 4 vCPUs (AMD EPYC).", "Our DFT code, HSE06 single point with band energies (12 atoms, 100 k-points, bands at 6 k-points): 57 s on 16 vCPUs (Intel Xeon).", "Our DFT code, r²SCAN single point with band energies (12 atoms, 6×6×6 k-mesh, bands at 4 k-points): 5 s on 4 vCPUs (AMD EPYC).", "Our DFT code, r²SCAN DFPT Γ-point phonons, permittivity and Born charges with their ground state (12 atoms, 135 k-points, further k-points of its own for the field's response): 17 s on 16 vCPUs (AMD EPYC).", "pydefect, finite-size charge corrections, 19 runs: 2 to 3 s each on 4 vCPUs, summing to 45 s."]}}